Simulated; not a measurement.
{"formula": "ZnTi(BO3)2", "space_group": "P2_1/c", "property": "point defect", "of": {"defect": "Ti on Zn's site"}, "method": {"name": "HSE06 supercell at one k-point, with the atoms held where r²SCAN left them after a search in PBEsol, and corrected for its size", "program": "VASP 6.6.1, with our DFT code for the band gap and the permittivities, and pydefect 0.10.1 for the correction"}, "notes": ["Charges from +2 to 0 were calculated, in a supercell of 120 atoms whose images lie 10.5 Å apart. There, at one mean-value k-point, away from Γ, VASP relaxed eleven defect structures with PBEsol, and then, with r²SCAN, the best at each charge that the defect held. A relaxation stops, often at its first step in the second functional, once it is predicted to gain under 4 meV more in the first or 8 meV in the second, and that gain is counted. One that runs out of steps may have up to 50 meV left. The size correction (after Kumagai and Oba) uses a static permittivity of 17 to 26 by axis.", "The remaining notes are on the crystal's structure and ground state.", "In a wide-gap oxide of Ti, V, Nb, Ta, Mo or W, the gap in r²SCAN is typically 0 to 15% below the measured edge of absorption, by our tests."], "caution": "Some of these results are doubtful; see the notes after them.", "values": {"stable_charges": null, "transition_levels": null}, "structure": {"cell": {"a": 4.433, "b": 5.65, "c": 8.614, "beta": 119.54}, "sites": [["Zn", "2a", 0, 0, 0], ["Ti", "2d", 0.5, 0, 0.5], ["B", "4e", 0.2483, 0.1294, 0.7472], ["O", "4e", 0.0642, 0.6735, 0.904], ["O", "4e", 0.2742, 0.1959, 0.9081], ["O", "4e", 0.4766, 0.5385, 0.7628]], "relaxed_in": "r²SCAN", "starting_structure": "a calculated one from the Open Quantum Materials Database"}, "ground_state": {"method": "r²SCAN", "program": "our DFT code", "energy_above_hull_meV_per_atom": 72, "magnetic_order": "none"}, "notes_on_the_results": {"notes": ["VASP then ran HSE06 on three of the defect's structures and on the perfect cell, with the atoms held. Those are the states that were stable in r²SCAN or might become so, with any other spin that lay lowest in PBEsol but that neither of the two could hold, and the hybrid hasn't tested any other charge. The valence-band top is the perfect cell's highest level, moved by r²SCAN's step from its k-point to the true top, and the gap of 4.4 eV is HSE06's by our DFT code.", "Its levels in HSE06 aren't settled, since not every run finished soundly.", "Counting from the valence-band top, the study from r²SCAN's energies, in the same gap, has (+2/+1) at 3.03 eV; (+1/0) at 3.69 eV.", "These further numbers aren't settled. By HSE06's own states, at +2 and +1, (+2/+1) lies 1.77 eV below the conduction-band bottom."], "on_the_method": {"known_error": "This sort of defect wasn't checked systematically, but donors' levels deeper than 0.1 eV were 0.3 eV from measured ones on average, and anion vacancies' 0.5 eV."}}, "run_times": {"this_property": ["Our DFT code, r²SCAN single point (20 atoms, 48 k-points): 5 s on 4 vCPUs (AMD EPYC).", "Our DFT code, HSE06 single point with band energies (20 atoms, 36 k-points, bands at 5 k-points): 2.6 min on 16 vCPUs (Intel Xeon).", "Our DFT code, r²SCAN single point with band energies (20 atoms, 96 k-points, bands at 4 k-points): 15 s on 4 vCPUs (Intel Xeon).", "Our DFT code, r²SCAN DFPT Γ-point phonons, permittivity and Born charges with their ground state (20 atoms, 48 k-points, further k-points of its own for the field's response): 46 s on 16 vCPUs (Intel Xeon).", "pydefect, finite-size charge corrections, 9 runs: 2 to 3 s each on 4 vCPUs (AMD EPYC), summing to 19 s.", "Its runs, timed or not, include those on the perfect crystal, and the semilocal search for the defect's structures."]}}